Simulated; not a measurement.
{"formula": "HfNiSi", "space_group": "P6_3mc", "property": "relaxed structure and formation energy", "method": {"name": "r²SCAN", "program": "dft", "known_error": "On alloys and other crystals with few anions or none in our tests, it missed measured formation enthalpies by 0.05 eV per atom and volumes by 1.5% on average. Its competing phases and elements may have used any of our builds. Put on one zero, their energies agreed within 0.13 meV per atom in nine of ten, but about one magnetic run in fifty ended in another state."}, "notes": ["A learned potential took the relaxation's first steps, and DFT finished it. No distortion of lower symmetry was looked for, except any that an order of spins or orbitals brings, so the crystal may be unstable against one.", "The values with spin–orbit coupling rest on a further run, with no atom moved. All the others leave it out.", "The hull is built from a list of measured and predicted phases of these elements, in the same method. Most of those were relaxed by a learned potential and then loosely by DFT, which in a few left the potential's cell as it was.", "In our tests the cohesive energies of 22 transition metals missed by 0.4 eV per atom on average, and a compound carries its elements' errors in proportion.", "The states at the Fermi level are averaged over about 0.1 eV.", "The formation energy is relative to hcp Hf, ferromagnetic fcc Ni and diamond Si."], "structure": {"cell": {"a": 3.999, "c": 6.419}, "sites": [["Hf", "2a", 0, 0, 0], ["Ni", "2b", "1/3", "2/3", 0.1761], ["Si", "2b", "1/3", "2/3", 0.7675]], "relaxed_in": "r²SCAN", "before_relaxation": {"source": "a calculated one from the Open Quantum Materials Database", "space_group": "P6_3mc", "cell": {"a": 4.014, "c": 6.399}, "sites": [["Hf", "2a", 0, 0, 0], ["Ni", "2b", "1/3", "2/3", 0.181], ["Si", "2b", "1/3", "2/3", 0.767]]}}, "values": {"formation_energy_eV_per_atom": -0.864, "energy_above_hull_meV_per_atom": 48, "cohesive_energy_eV_per_atom": 6.09, "band_gap_eV": 0.0, "states_at_fermi_level_per_eV_per_atom": 0.2, "unenhanced_sommerfeld_coefficient_mJ_per_K2_per_mol_of_atoms": 0.47, "density_g_per_cm3": 9.91, "volume_Å3_per_atom": 14.82, "magnetic_order": "none", "formation_energy_with_spin_orbit_eV_per_atom": -0.864, "band_gap_with_spin_orbit_eV": 0.0, "states_at_fermi_level_with_spin_orbit_per_eV_per_atom": 0.19, "dimensions_of_bonding": 3, "is_polar": true, "nearest_neighbours_Å": {"Ni–Si": 2.38, "Hf–Ni": 2.57}, "neighbours": {"Hf": "6 Ni (3 at 2.57 and 3 at 3.11 Å), 6 Si (3 at 2.75 and 3 at 2.88 Å) and 2 Hf at 3.21 Å", "Ni": "4 Si (3 at 2.38 and 1 at 2.62 Å) and 6 Hf (3 at 2.57 and 3 at 3.11 Å)", "Si": "4 Ni (3 at 2.38 and 1 at 2.62 Å) and 6 Hf (3 at 2.75 and 3 at 2.88 Å)"}, "shortest_distances_of_other_pairs_Å": {"Ni–Ni": 3.95, "Si–Si": 3.95}, "lowest_mixture_of_other_formulas": [{"formula": "Hf3Ni2Si3", "space_group": "Cmcm", "share_of_atoms": 0.721, "formation_energy_eV_per_atom": -0.904, "structure_is_from": "the Materials Project"}, {"formula": "Hf6Ni16Si7", "space_group": "Fm-3m", "share_of_atoms": 0.261, "formation_energy_eV_per_atom": -0.794, "structure_is_from": "the Materials Project"}, {"formula": "HfNi", "space_group": "Cmcm", "share_of_atoms": 0.018, "formation_energy_eV_per_atom": -0.5, "structure_is_from": "the Materials Project"}], "energy_above_that_mixture_meV_per_atom": 4}, "notes_on_the_results": {"notes": ["The crystal lies 48 meV per atom above another structure of this formula, one from the Materials Project in space group Pnma. That structure has a formation energy of −0.912 eV per atom and 14.4 Å³ per atom, and is listed with 12 atoms in its primitive cell. On its own mesh of k-points, that structure's gap is zero in r²SCAN. The Materials Project or the COD lists a sample in that space group.", "No lower state came from starting with parallel spins.", "It has no gap, as the valence and conduction bands overlap, by at least 0.53 eV.", "With spin–orbit coupling it has no gap, as the valence and conduction bands overlap by at least 0.53 eV. Without it there is none, as they overlap by at least 0.53 eV. The two overlaps come from different k-points, so a change in them needn't all be the coupling's."]}, "run_times": {"relaxation_and_ground_state": ["The learned potential PET-OMat, first guess at the structure, which DFT may not use (6 atoms): 5 s on 4 vCPUs (AMD EPYC).", "r²SCAN single point, 5 runs (6 atoms): from 16 s (486 k-points, light settings) to 35 s (1,176 k-points) on 4 vCPUs (Intel Xeon), summing to 1.9 min.", "r²SCAN relaxation (6 atoms, 486 k-points, 6 steps): 20 s on 4 vCPUs (Intel Xeon).", "r²SCAN single point with band energies, 3 runs (6 atoms, 600 k-points): from 12 s (bands at 6 k-points) to 33 s (bands at 218 k-points) on 4 vCPUs (Intel Xeon), summing to 61 s.", "r²SCAN single point with band energies (6 atoms, 600 k-points, bands at 640 k-points): 11 s on 16 vCPUs (Intel Xeon).", "r²SCAN single point with density of states (6 atoms, 320 k-points, 2,560-point k-mesh for the density of states): 24 s on 4 vCPUs (Intel Xeon).", "r²SCAN+SOC single point with density of states (6 atoms, 320 k-points, 2,560-point k-mesh for the density of states): 23 s on 16 vCPUs (Intel Xeon).", "r²SCAN+SOC single point with band energies (6 atoms, 320 k-points, bands at 12 k-points): 35 s on 4 vCPUs (Intel Xeon).", "Together these used 26 vCPU-minutes."]}}